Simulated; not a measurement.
{"formula": "Zn2Mn3O8", "space_group": "Pmn2_1", "property": "refractive index and optical absorption", "method": {"name": "r²SCAN+U by independent particles, moved to HSE06's gap, without excitons, local fields, phonons or spin–orbit coupling", "program": "dft", "known_error": "We have no test on magnets, and in our tests on 54 other crystals with direct gaps over 1.2 eV, it missed the refractive index measured below the gap by 3% on average."}, "notes": ["In a magnet one shift for all transitions is crude, and those within an ion's own shell, which colour many such crystals, are missing.", "The onsets share the error of HSE06's gap. In our tests on 44 magnetic insulators of 3d metals, HSE06 missed the measured gap, mostly an edge of absorption, by 0.7 eV on average, and was usually too wide.", "Coordinates of k are in the reciprocal axes of the conventional cell.", "The remaining notes are on the crystal's structure and ground state.", "In our tests on oxides, the gap in r²SCAN with a U missed measured ones by 0.5 eV on average, and was about as often too wide as too narrow.", "r²SCAN+U can choose the wrong magnetic order, or give one to a crystal that really has none."], "values": {"refractive_index_at_long_wavelengths": 2.37, "electronic_permittivity": 5.61, "refractive_index_at_589_nm": 2.49, "refractive_index_at_589_nm_by_polarisation": {"along a": 2.56, "along b": 2.57, "along c": 2.35}, "birefringence_at_long_wavelengths": 0.19, "birefringence_at_589_nm": 0.222, "abbe_number": 14, "onset_of_direct_absorption_at_1_per_μm_eV": 3.4, "onset_above_band_gap_eV": 0.23, "onset_of_direct_absorption_at_10_per_μm_eV": 3.58, "direct_absorption_at_589_nm_per_μm": 0, "efficiency_of_an_ideal_solar_cell_0.5_μm_thick_by_direct_absorption_percent": 1.7}, "structure": {"cell": {"a": 5.754, "b": 4.926, "c": 9.307}, "sites": [["Zn", "2a", 0, 0.1661, 0], ["Zn", "2a", 0, 0.1698, 0.3922], ["Mn", "2a", 0, 0.8267, 0.6797], ["Mn", "4b", 0.2412, 0.6629, 0.1812], ["O", "2a", 0, 0.1611, 0.7877], ["O", "2a", 0, 0.4973, 0.5745], ["O", "2a", 0, 0.5372, 0.0676], ["O", "2a", 0, 0.8067, 0.2885], ["O", "4b", 0.221, 0.0196, 0.562], ["O", "4b", 0.2366, 0.6581, 0.7848]], "relaxed_in": "r²SCAN+U (U = 1.7 eV on Mn)", "starting_structure": "a guess, made by putting other elements into another crystal's structure, and relaxing or resizing it with learned potentials"}, "ground_state": {"method": "r²SCAN+U", "program": "dft", "energy_above_hull_meV_per_atom": 0, "magnetic_order": "ferromagnetic"}, "notes_on_the_results": {"notes": ["Every transition is moved up by 1.31 eV, which makes the least direct gap 3.19 eV, as in HSE06. That is also its band gap, to within 0.02 eV.", "The transition across r²SCAN+U's least direct gap, at a point near k = (0, 0.37, 0), is forbidden or nearly so: its Kane energy 2|p|²/m is under 0.01 eV. The first transition at that point whose mean Kane energy is 1 eV or more lies 1.55 eV higher.", "Some polarisation reaches 1 per μm at 3.38 eV, and at 3.47 eV all of them do, a spread of 0.09 eV. By axis, it is first reached at 3.39 eV along a, 3.38 eV along b and 3.47 eV along c.", "Up to 10 eV, the mean ε₂, smoothed by 0.1 eV, has a peak of 8.9 at 5.5 eV.", "Sunlight (AM1.5G) offers 1.1 mA/cm² above the band gap of 3.17 eV, of which a film 500 nm thick on a mirror, with no reflection at its front, absorbs 0.6. With only the radiative loss of a perfect absorber with that gap, a film's efficiency would be 1.7%."]}, "run_times": {"this_property": ["HSE06 single point with band energies (26 atoms, 32 k-points, bands at 4 k-points, spin-polarised): 1.7 min on 16 vCPUs (AMD EPYC).", "r²SCAN+U single point with independent-particle optics (26 atoms, 168 k-points, 84-point k-mesh for the optics, 220 bands, k·p interpolation between the k-points, spin-polarised): 2.0 min on 16 vCPUs (AMD EPYC).", "r²SCAN+U single point with independent-particle optics (26 atoms, 168 k-points, 1 k-point for the optics, 65 empty bands, spin-polarised): 1.7 min on 16 vCPUs (AMD EPYC).", "Together these used 86 vCPU-minutes."]}}